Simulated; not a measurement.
{"formula": "Ag4Zn2Ga", "space_group": "Cmmm", "property": "Bader charges", "method": {"name": "r²SCAN, with Bader's analysis of the density", "program": "our DFT code", "known_error": "In our tests on over 100 crystals, our DFT code's and VASP's mean charges of an element differed by 0.01 e in the median, and by about 0.3 e at most, in perchlorates, where our DFT code's match a calculation with all the electrons."}, "notes": ["A Bader charge is not an oxidation state: in a salt it's usually smaller, and in an alloy it also counts how the atoms share the space.", "Our own script averages the atoms' charges, and gives any maximum of the density on a bond between two like atoms of a non-metal or metalloid to those atoms.", "Electrons between the atoms, as in an electride, count as an atom's unless the density has a maximum there."], "values": {"mean_charges_e": {"Ag": -0.15, "Zn": 0.27, "Ga": 0.08}, "mean_basin_volumes_Å3": {"Ag": 19.2, "Zn": 13.5, "Ga": 15.2}}, "structure": {"cell": {"a": 7.102, "b": 8.072, "c": 4.161}, "sites": [["Ag", "4e", 0.25, 0.25, 0], ["Ag", "4h", 0.2995, 0, 0.5], ["Zn", "4j", 0, 0.2181, 0.5], ["Ga", "2a", 0, 0, 0]], "relaxed_in": "r²SCAN", "starting_structure": "a calculated one from the Alexandria database"}, "ground_state": {"method": "r²SCAN", "program": "our DFT code", "energy_above_hull_meV_per_atom": 69, "magnetic_order": "none"}, "run_times": {"this_property": ["Our DFT code, r²SCAN single point with Bader charges (7 atoms, 720 k-points): 23 s on 4 vCPUs (AMD EPYC)."]}}